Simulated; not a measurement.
{"material": "amorphous In₂Zn₂O₅ on GaN", "family": "amorphous insulators on GaN and silicon carbide", "design": {"channel": "GaN", "host": "Zn", "guest": "In", "share": 0.5, "nitrogen": 0}, "what": "band alignment of amorphous In₂Zn₂O₅ on GaN(0001)", "method": "The line-up is the mean of 10 stacks in r²SCAN, and the insulator's edges are the median of 6 vibrating cells in dielectric-dependent PBE0. All were quenched with the learned potential PET-MAD. The channel's edges are HSE06's, with spin–orbit coupling. The code is our DFT code, but for the channel's lattice and spin–orbit shift and the permittivity, which are VASP's. The interfaces are abrupt, with no interlayer. A stack has a gap if r²SCAN gives it over 0.3 eV at its one k-point. The others are averaged in, and the barriers are unsound if they are the majority. The optical permittivity is from r²SCAN in VASP.", "check_against_measurements": {"summary": "Barriers for holes were compared with 18 photoemission values from three groups, mostly of simple oxides on GaN. A change of insulator within one group's values was 0.63 eV off, against 1.03 eV for predicting no change, but among the metal oxides alone it was hardly better than predicting no change. Barriers for electrons failed the same check (1.6 eV off, no better than no change), and oxynitrides, the interface's own dipole and the other properties are unchecked.", "properties": {"barrier for holes": {"bar": "missed, with an error in a change of 0.63 eV, where 0.5 was allowed and predicting no change gives 1.03", "least_change_taken_as_resolved": "0.65 eV"}}, "failed": {"barrier for electrons": "an error in a change of 1.63 eV, against a bar of 0.50 and 1.60 for predicting no change"}}, "known_limit": "Against 12 measured cases on GaN and SiC, ten of this method's conduction edges were within about 0.8 eV, as often high as low. MgO's was about 3 eV too low, and that of an oxide of Al and Ti 1.5 eV too high. So a change in the barrier for electrons between insulators was no better than predicting none.", "caveats": ["By our own rule, a cell is partly crystallised if its cations' strongest Bragg peak is over half a perfect crystal's. Glassy ones have 0.15 to 0.4 of it, and some lie between.", "The hybrid's gaps of these glasses can miss those of real films by about 2 eV either way. Silica's is 9.9 eV against a measured 8.9 (Afanas'ev and Stesmans, 2000), and MgO's barriers on GaN are 2.3 eV for holes and 0.1 for electrons, against a measured 1.2 and 2.8 (Supardan and colleagues, 2019)."], "against_photoemission": "This very pair wasn't compared. In the check's ZnO on GaN, the barrier for holes is 0.71 eV below one group's measured value. This design may miss by another amount.", "percent_of_stacks_with_a_gap": 90.0, "channel_gap_ev": 3.154, "values": {"electron_barrier_ev": -1.579, "hole_barrier_ev": 0.862, "insulator_gap_ev": 2.437, "density_g_cm3": 6.184, "optical_permittivity": 4.58}, "standard_errors_of_sampling": {"electron_barrier_ev": 0.089, "hole_barrier_ev": 0.092, "insulator_gap_ev": 0.075, "density_g_cm3": 0.053, "optical_permittivity": 0.077}, "partly_crystallised_but_counted_with_the_rest": {"stacks": "0 of 10", "cells_of_the_glass": "0 of 6"}, "definitions": "The barrier for holes is the channel's valence edge less the insulator's, and that for electrons is the insulator's conduction edge less the channel's. By our own rule, the glass's valence edge passes over one filled level for every 20 anions, which in oxides usually puts it 0.2 to 0.7 eV under the highest, and with nitrogen can put it further. Its conduction edge passes over up to as many empty levels that are spread over fewer than ten atoms.", "run_times": ["r²SCAN and HSE06 on the channel's crystal in our DFT code (4 atoms): 11 s on 16 vCPUs (Intel Xeon).", "melt, quench and vibrations of the glass with PET-MAD, 6 runs (126 atoms): 2,170 to 3,081 s each on 4 vCPUs (AMD EPYC).", "r²SCAN relaxation of the glass in our DFT code, 6 runs (126 atoms): 197 to 872 s each on 16 vCPUs (AMD EPYC).", "levels of the glass in our DFT code, once with HSE06 and twice with dielectric-dependent PBE0, 6 runs (126 atoms): 428 to 896 s each on 16 vCPUs (AMD EPYC, Intel Xeon).", "melt and quench of the insulator on the channel with PET-MAD, 10 runs (312 atoms): 725 to 1,678 s each on 16 vCPUs (AMD EPYC, Intel Xeon).", "r²SCAN relaxation of the stack in our DFT code, 10 runs (402 atoms): 415 to 850 s each on 16 vCPUs (AMD EPYC, Intel Xeon)."]}